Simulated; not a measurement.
{"formula": "AgMn3I8", "space_group": "C2/m", "property": "electric field gradients and quadrupole couplings", "method": {"name": "r²SCAN+U+rVV10 (U = 1.7 eV on Mn)", "program": "dft", "known_error": "In our tests on 74 crystals, none a known magnet or with a U, 83 quadrupole couplings lay typically 10% from the measured ones, but small ones can be far off, and in four salts with nearly degenerate d orbitals Fe's Mössbauer splittings were mostly 1.6 to 3 times too large."}, "notes": ["The gradients are for atoms at rest. Vzz is the tensor's principal value of largest size. A coupling is the size of eQVzz/h, for the isotope's tabulated quadrupole moment Q (Stone, IAEA, INDC(NDS)-0833, 2021). A site's number counts its element's sites in the structure's order.", "Spin–orbit coupling is left out, which can move the gradients at and beside I. In our tests it moved some heavy elements' by next to nothing, and Bi's in Bi₂Se₃ by over half.", "The gradients are those of the magnetic state, whose order, uneven filling of the orbitals or slight distortion can give a site a gradient or an asymmetry that the structure's symmetry forbids. Where it makes a site's atoms differ, the largest is given. An NQR line leaves out the hyperfine field of that order, which would split it.", "The remaining notes are on the crystal's structure and ground state.", "r²SCAN+U+rVV10 can choose the wrong magnetic order, or give one to a crystal that really has none."], "caution": "Some of these results are doubtful; see the notes after them.", "structure": {"cell": {"a": 14.311, "b": 8.279, "c": 8.319, "beta": 125.17}, "sites": [["Ag", "2a", 0, 0, 0], ["Mn", "2b", 0, 0.5, 0], ["Mn", "4e", 0.25, 0.25, 0], ["I", "4i", 0.2508, 0, 0.2456], ["I", "4i", 0.2504, 0, 0.7526], ["I", "8j", 0.0025, 0.2549, 0.7534]], "relaxed_in": "r²SCAN+U+rVV10 (U = 1.7 eV on Mn)", "starting_structure": "a calculated one from the Alexandria database"}, "values": {"sites": {"Ag": {"Vzz_1e21_V_per_m2": -0.29, "asymmetry": 0.93}, "Mn1": {"Vzz_1e21_V_per_m2": -0.35, "asymmetry": 0.78, "isotope": "55Mn", "quadrupole_coupling_size_MHz": 2.8, "highest_NQR_line_MHz": 0.769}, "Mn2": {"Vzz_1e21_V_per_m2": -0.37, "asymmetry": 0.76, "isotope": "55Mn", "quadrupole_coupling_size_MHz": 2.95, "highest_NQR_line_MHz": 0.812}, "I1": {"Vzz_1e21_V_per_m2": 11.2, "asymmetry": 0.62, "Vzz_axis": "at 80° to its shortest bond (to Mn)", "isotope": "127I", "quadrupole_coupling_size_MHz": 187, "highest_NQR_line_MHz": 52.6}, "I2": {"Vzz_1e21_V_per_m2": -4.86, "asymmetry": 0.04, "Vzz_axis": "at 55° to its shortest bond (to Mn)", "isotope": "127I", "quadrupole_coupling_size_MHz": 80.8, "highest_NQR_line_MHz": 24.2}, "I3": {"Vzz_1e21_V_per_m2": 9.26, "asymmetry": 0.76, "Vzz_axis": "at 78° to its shortest bond (to Mn)", "isotope": "127I", "quadrupole_coupling_size_MHz": 154, "highest_NQR_line_MHz": 42.4}}}, "ground_state": {"method": "r²SCAN+U+rVV10", "program": "dft", "energy_above_hull_meV_per_atom": 19, "magnetic_order": "ferromagnetic", "kind_of_order_is_decided_in_this_method": false}, "notes_on_the_results": {"notes": ["By Löwdin's projections, I1's p orbital along the axis of Vzz holds 1.76 electrons, and the two across it 1.84 each on average; I2's p orbital along the axis of Vzz holds 1.86 electrons, and the two across it 1.83 each on average; I3's p orbital along the axis of Vzz holds 1.77 electrons, and the two across it 1.84 each on average. These counts move charge from anions to cations, so they compare only between sites with like neighbours, and to about 0.03 electron. In our tests an imbalance of under 0.2 electron followed the gradient poorly.", "At Ag, Mn1 and Mn2, a coarser mesh of k-points may change the gradient by up to a quarter, or by 0.04 × 10²¹ V/m² where it is small.", "Where the asymmetry is near 1, Vzz's sign and axis say little.", "The remaining notes are on the crystal's structure and ground state.", "The crystal's structure is within 0.1 Å of space group R-3m.", "The magnetic order is undecided, since the lowest states are too close to rank with confidence.", "The electrons with a U may settle in several states, and this is the lowest that a search found in this cell.", "The ground state's Fermi level lies about 0.3 eV below a gap of about 2.5 eV, with 1 hole between them for every 12 atoms.", "The crystal comes out as a metal with its U, which suits insulators: a U favours moments, and an order of charges or orbitals that would open a gap can be missed.", "Spin–orbit coupling takes the ground state's density of states at the Fermi level from 0.36 to 0.53 per eV per atom. So large a change may come from a sharp peak, and is then unreliable."]}, "run_times": {"this_property": ["r²SCAN+U+rVV10 single point with electric field gradients, 2 runs (12 atoms, spin-polarised): 1.8 min (6×6×6 k-mesh) and 3.9 min (8×8×8 k-mesh) on 16 vCPUs (Intel Xeon).", "r²SCAN+U+rVV10 single point (12 atoms, 6×6×6 k-mesh, spin-polarised): 2.7 min on 16 vCPUs (Intel Xeon).", "Together these used 2.2 vCPU-hours."]}}